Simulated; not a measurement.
{"formula": "RbCuCl3", "space_group": "Pbcn", "property": "magnetic ground state among collinear orders", "method": {"name": "r²SCAN+U+rVV10 (U = 3 eV on Cu)", "program": "dft", "known_error": "It can choose the wrong order, or give one to a crystal that really has none, and on three antiferromagnets of divalent Cu in our tests, r²SCAN with a U made the strongest coupling 1.3 to 1.9 times the measured one. Its competing phases and elements may have used any of our builds. Put on one zero, their energies agreed within 0.13 meV per atom in nine of ten, but about one magnetic run in fifty ended in another state."}, "notes": ["The moments are spins alone, and a site's is that within a sphere whose radius is about 0.4 of its atom's shortest bond.", "A label such as Cl1 counts that element's sites, in the structure's order.", "In our tests on five chlorides and bromides, the gap in r²SCAN with a U was up to 1.5 eV too narrow."], "caution": "Some of these results are doubtful; see the notes after them.", "values": {"magnetic_order": "antiferromagnetic", "kind_of_order_is_decided_in_this_method": true, "net_moment_μB_per_formula_unit": 0.0, "site_moments_μB": {"Cu": [0.59, -0.59], "Cl1": [0.15, -0.15], "Cl2": [0.08, -0.08]}, "list_of_orders": [{"order": "the ground state's order (spins opposed in none of the Cu–Cu pairs at 3.04 Å, half at 6.81 Å and all at 6.93 Å)", "energy_meV_per_magnetic_atom": -3.7}, {"order": "spins opposed in none of the Cu–Cu pairs at 3.04 Å, all at 6.81 Å and none at 6.93 Å", "energy_meV_per_magnetic_atom": -3.3}, {"order": "spins opposed in none of the Cu–Cu pairs at 3.04 Å, half at 6.81 Å and none at 6.93 Å", "energy_meV_per_magnetic_atom": -1.7}, {"order": "parallel spins", "energy_meV_per_magnetic_atom": 0}, {"order": "spins opposed in all of the Cu–Cu pairs at 3.04 Å, none at 6.81 Å and none at 6.93 Å", "energy_meV_per_magnetic_atom": 3.6}]}, "structure": {"cell": {"a": 6.929, "b": 11.72, "c": 6.082}, "sites": [["Rb", "4c", 0, 0.3362, 0.25], ["Cu", "4a", 0, 0, 0], ["Cl", "4c", 0, 0.8468, 0.25], ["Cl", "8d", 0.2451, 0.0849, 0.1939]], "relaxed_in": "r²SCAN+U+rVV10 (U = 3 eV on Cu)", "starting_structure": "a calculated one from the Materials Project"}, "ground_state": {"method": "r²SCAN+U+rVV10", "program": "dft", "energy_above_hull_meV_per_atom": 0}, "notes_on_the_results": {"notes": ["By their coarse meshes of k-points, the list's energies can be several meV off.", "Spins are parallel out to 6.08 Å, and opposed in half of the Cu–Cu pairs at 6.81 Å and in all at 6.93 Å. The spins form (100) layers 3.5 Å apart, two up and two down.", "This is the lowest state found from 14 collinear starts. The list's distances and energies, per Cu, are from rougher runs with fewer k-points, on the structure relaxed from parallel spins. With the full k-points, and relaxed only where that promised a gain, this state lies 3.6 meV per Cu below parallel spins. Relaxing this order promised next to no gain, so its structure is the one to which the parallel start relaxed. The list leaves out further states, from +0.3 up.", "The electrons with a U may settle in several states, and this is the lowest that a search found in this cell."]}}